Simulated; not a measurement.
{"formula": "Ba2Pd4GaSn3", "space_group": "P-4m2", "property": "electric field gradients and quadrupole couplings", "method": {"name": "r²SCAN", "program": "our DFT code", "known_error": "In our tests on 74 crystals, 83 quadrupole couplings of various elements lay typically 10% from the measured ones, and within 25% four times in five, though small ones can be far off."}, "notes": ["The gradients are for atoms at rest. Vzz is the tensor's principal value of largest size. A coupling is the size of eQVzz/h, for the isotope's tabulated quadrupole moment Q (Stone, IAEA, INDC(NDS)-0833, 2021). A site's number counts its element's sites in the structure's order.", "Spin–orbit coupling is left out, which can move the gradients at and beside Sn. In our tests it moved some heavy elements' by next to nothing, and Bi's in Bi₂Se₃ by over half."], "caution": "Some of these results are doubtful; see the notes after them.", "structure": {"cell": {"a": 4.714, "c": 10.718}, "sites": [["Ba", "2g", 0, 0.5, 0.2516], ["Pd", "1a", 0, 0, 0], ["Pd", "1b", 0.5, 0.5, 0], ["Pd", "2g", 0, 0.5, 0.6211], ["Ga", "1c", 0.5, 0.5, 0.5], ["Sn", "1d", 0, 0, 0.5], ["Sn", "2g", 0, 0.5, 0.8791]], "relaxed_in": "r²SCAN", "starting_structure": "a calculated one from the Alexandria database"}, "values": {"sites": {"Ba": {"Vzz_1e21_V_per_m2": -1.36, "asymmetry": 0.14, "isotope": "137Ba", "quadrupole_coupling_size_MHz": 7.74, "highest_NQR_line_MHz": 3.88}, "Pd1": {"Vzz_1e21_V_per_m2": 4.7, "asymmetry": 0.0, "isotope": "105Pd", "quadrupole_coupling_size_MHz": 75.0, "highest_NQR_line_MHz": 22.5}, "Pd2": {"Vzz_1e21_V_per_m2": 4.52, "asymmetry": 0.0, "isotope": "105Pd", "quadrupole_coupling_size_MHz": 72.2, "highest_NQR_line_MHz": 21.7}, "Pd3": {"Vzz_1e21_V_per_m2": 4.67, "asymmetry": 0.14, "isotope": "105Pd", "quadrupole_coupling_size_MHz": 74.5, "highest_NQR_line_MHz": 22.3}, "Ga": {"Vzz_1e21_V_per_m2": -0.23, "asymmetry": 0.0, "Vzz_axis": "along c", "isotope": "69Ga", "quadrupole_coupling_size_MHz": 0.933, "highest_NQR_line_MHz": 0.466}, "Sn1": {"Vzz_1e21_V_per_m2": -10.4, "asymmetry": 0.0}, "Sn2": {"Vzz_1e21_V_per_m2": null}}}, "ground_state": {"method": "r²SCAN", "program": "our DFT code", "energy_above_hull_meV_per_atom": 36, "magnetic_order": "none"}, "notes_on_the_results": {"notes": ["In 10²¹ V/m², Vzz comes out as +0.15 (asymmetry 0.77) at Sn2. That isn't given as a value, since it changes much with the k-points.", "At Ga, a coarser mesh of k-points changes the gradient by 25%.", "By Löwdin's projections, Ga's p orbital along the axis of Vzz holds 0.68 electrons, and the two across it 0.66 each on average. These counts move charge from anions to cations, so they compare only between sites with like neighbours, and to about 0.03 electron. In our tests an imbalance of under 0.2 electron followed the gradient poorly.", "The gradient at Pd1, Pd2 and Pd3 is what is left of large parts that cancel. In our repeats of gradients over 0.3 × 10²¹ V/m² that passed our other checks, our DFT code's and VASP's sizes differed by over a quarter at 3 of 36 sites of Pd and 12 of 55 of Pt.", "At Ba, Pd1, Pd2, Pd3 and Sn1, a coarser mesh of k-points may change the gradient by up to a quarter, or by 0.04 × 10²¹ V/m² where it is small."]}, "run_times": {"this_property": ["Our DFT code, r²SCAN single point with electric field gradients (10 atoms, 1,620 k-points): 33 s on 16 vCPUs (AMD EPYC).", "Our DFT code, r²SCAN single point with electric field gradients (10 atoms, 768 k-points): 76 s on 4 vCPUs (AMD EPYC).", "Our DFT code, r²SCAN single point (10 atoms, 384 k-points): 57 s on 4 vCPUs (AMD EPYC).", "Together these used 18 vCPU-minutes."]}}